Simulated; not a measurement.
{"step": "SiI* + H* → HI* + Si*", "covered_by": "Si*, 18 in the cell, or 15.6 a nm²", "face": "NiSi₂(111)", "about": "Part of a network of reactions for the thermal atomic layer deposition of NiSi2 on itself. The slab was cut from the crystal at rev-vdW-DF2's lattice (a = 5.437 Å), and is 10.9 Å thick, with its lowest 50% of atoms held and Si outermost. In rev-vdW-DF2 it had the lowest surface energy of 18 endings of 9 low-index faces that aren't polar, each in its smallest cell, at chemical potentials midway between those of the film's equilibria with its two neighbouring solids. In rev-vdW-DF2's tests of this slab with Cl, CO and an adatom, a finer k-mesh than the energies' moved an energy of adsorption by up to 0.02 eV (2.5%), a wider cell (where the site was the same) by 0.009 eV (1.1%), and more held layers by 0.01 eV (1.2%), where the percentages are of those energies' mean size.", "method": "Plane-wave PAW DFT in our DFT code. rev-vdW-DF2 made the structures and vibrations, from starts that learned potentials proposed, and r²SCAN+rVV10, optB88-vdW and RPBE are single points on those structures. optB88-vdW is close kin to rev-vdW-DF2, so their agreement shows little. RPBE has no dispersion, so it binds large fragments too weakly, to the slab and to each other. A star marks what is adsorbed. Energies are electronic, with no zero-point energy unless they say so. PET-MAD ran with D3 dispersion. The slab is Ni36Si72, with its lowest 54 atoms held, in a cell of 1.15 nm² by 30 Å, with a dipole correction. Its k-mesh is 2×2 shifted for structures and 3×3 shifted for energies, which are extrapolated from a Gaussian smearing of 0.2 eV. Each energy had a search for lower electronic states. rev-vdW-DF2's also tested for a magnet, and the other methods have spin only where it found one. In a bond or a structure the slab's atoms are marked (s) and the layer's (l), and z is from the slab's highest atom under the layer alone. Atoms count as bonded within 1.22 times the sum of their covalent radii plus 0.1 Å, and hollows of different stacking aren't told apart. Wavenumbers are with the slab held still, so by the reduced mass the stretch of a bond to one of its atoms is too low, by up to about half where that atom is much the lighter. The layer is held still too, so the stretch of a heavy atom's bond to one of its light atoms can be several times too low. The layer serves as the surface. Its atoms stay near their places in the lowest arrangement found in which all touch the slab, and none of the slab's moves by over about 1.8 Å. Each energy is taken against that layer alone. Whatever the equation names is added to the whole layer. Whether such a layer would form, or last at a process's temperature, isn't tested here. Each reactant and product is at its lowest found, in a cell of its own with the whole layer.", "the_layer_alone_in_rev-vdW-DF2": {"copies_by_their_bonds": {"Si to 1 Ni and 3 Si": 9, "Si to 1 Si": 9}, "contacts_of_bonding_length_between_copies": {"Si–Si": 27}}, "search": "The learned potential PET-MAD began 18 scans and 40 guesses with the bonds half made, and refined the lowest. Another search began from a low pose of SiI* that DFT had relaxed. DFT tried only the lowest few paths, and a lower one may exist. Moves between sites are taken to be faster than the step.", "known_errors": ["Against 15 barriers of small molecules on Ru, Rh, Ir and NiAl, derived from measurements (three are those of functionals that match molecular beams, one of them RPBE), the mean absolute error was 0.41 eV (46% of the mean size) in rev-vdW-DF2, 0.50 (55%) in r²SCAN+rVV10, 0.35 (39%) in optB88-vdW and 0.16 (18%) in RPBE. On average rev-vdW-DF2 put the 7 from the gas 0.56 eV (77%) too low, the 5 splittings on the surface 0.29 eV (31%) too low and the 3 recombinations 0.28 eV (22%) too high. In rev-vdW-DF2, 29 differences between them of over 0.2 eV (0.87 on average) were 58% off, and 86% had the right sign. So rev-vdW-DF2 missed our pass mark (0.2 eV and 25%, with differences under 50% off and 85% right in sign). RPBE met it. Trends between faces are barely tested. No measured case had a halogen, a precursor or a large ligand, or was on Mo or a silicide.", "That check is of clean faces. Among spectators only two values were checked, water's binding among O on Ru and CO's barrier to burning among O on Rh (with 0.44 of a layer, against the measured 0.5), and the mean absolute error was 0.18 eV (20% of the mean size) in rev-vdW-DF2, 0.33 (37%) in r²SCAN+rVV10, 0.18 (21%) in optB88-vdW and 0.27 (30%) in RPBE. These are too few for a pass.", "A lower arrangement may exist. A fragment that is no step's reactant has seldom had such a start.", "Of 161 random states and tops on covered faces, a search twice as long from another seed found one lower by over 0.1 eV for 29 (18%), by 1.12 eV at most, and only a higher one for 25. It found one for 1 of the 2 that had none.", "In 14 random cases with no spin in the narrower cells, VASP's r²SCAN+rVV10 gave the saddles' heights over their two ends within 0.008 eV of this program's on average (1.0% of their mean size), and 0.04 eV at worst."], "outcome": "On the lowest proposed path DFT found no saddle, and its products relaxed straight back to the reactants. The path may rise further, so the barrier is a lower bound for it. The top is no stationary point: DFT relaxed it with its reacting coordinates held where PET-MAD's path was highest, and with springs on any other bond within the adsorbate that was about to part.", "top_above_the_reactants_eV": {"covered": {"r²SCAN+rVV10": 1.77, "optB88-vdW": 1.96, "RPBE": 1.56}, "clean": {"rev-vdW-DF2": 0.98, "r²SCAN+rVV10": 1.22, "optB88-vdW": 0.95, "RPBE": 0.9}}, "top_above_the_products_eV": {"covered": {"r²SCAN+rVV10": 0.32, "optB88-vdW": 0.61, "RPBE": 0.28}, "clean": {"rev-vdW-DF2": 0.0, "r²SCAN+rVV10": 0.02, "optB88-vdW": -0.02, "RPBE": 0.05}}, "reaction_energy_eV": {"covered": {"rev-vdW-DF2": 1.27, "r²SCAN+rVV10": 1.44, "optB88-vdW": 1.35, "RPBE": 1.28, "range": "0.17 eV, 13% of their mean size (0.17 eV without RPBE)", "signs": "agree"}, "clean": {"rev-vdW-DF2": 0.98, "r²SCAN+rVV10": 1.2, "optB88-vdW": 0.97, "RPBE": 0.85}}, "rates": {"about": "By transition-state theory, at kT/h over the highest in free energy of the top and the two sides, with no tunnelling, diffusion or count of equivalent paths. Where two fragments meet, a constant is per site, and is to be multiplied by both coverages. The adsorbate's atoms vibrate harmonically on a rigid slab, with imaginary modes and those under 50 cm⁻¹ raised to that, which understates the entropy of what is loosely bound. They leave out the layer's own vibrations and the entropy of its arrangements.", "°C": [200, 300, 400], "forward": {"rev-vdW-DF2_zero_point_change_to_the_top_eV": -0.09, "rev-vdW-DF2_prefactor_over_the_top_at_300_°C_per_s": "6.0e+12", "log10_rate_constant_per_s": {"rev-vdW-DF2": [-4.2, -1.2, 0.9], "r²SCAN+rVV10": [-5.2, -2.0, 0.2], "optB88-vdW": [-7.2, -3.7, -1.2], "RPBE": [-3.0, -0.2, 1.8], "range": [4.2, 3.5, 3.0], "range_without_RPBE": [3.0, 2.5, 2.1]}}, "backward": {"rev-vdW-DF2_zero_point_change_to_the_top_eV": -0.03, "rev-vdW-DF2_prefactor_over_the_top_at_300_°C_per_s": "4.7e+11", "log10_rate_constant_per_s": {"rev-vdW-DF2": [7.7, 8.4, 8.9], "r²SCAN+rVV10": [8.6, 9.1, 9.5], "optB88-vdW": [5.6, 6.6, 7.3], "RPBE": [9.1, 9.5, 9.8], "range": [3.5, 2.9, 2.5], "range_without_RPBE": [3.0, 2.5, 2.2]}}}, "in_rev-vdW-DF2": {"apart": {"SiI*": "Si to 4 Si", "H*": "H to 1 Si", "HI*": "no bond to the slab", "Si*": "Si to 3 Si"}, "along_the_path": {"before": {"eV_against_the_top_on_the_structures_mesh": -1.23, "parting_Si1–I2_Å": 2.51, "forming_I2–H3_Å": 4.79, "bonded": "Si to 4 Si; H to 1 Si"}, "top": {"eV_against_the_top_on_the_structures_mesh": 0.0, "parting_Si1–I2_Å": 4.8, "forming_I2–H3_Å": 1.77, "bonded": "Si to 4 Si"}}, "at_the_top": {"bonds_to_the_slab_Å": {"Si1–Si(l)": [2.46, 2.51, 2.54, 2.54]}, "own_bonds_Å": {"I2–H3": 1.77}, "bader_charge_e": 0.04, "bader_charges_e": {"Si1": 0.29, "I2": -0.17, "H3": -0.07}, "work_function_eV": {"the_layer_alone": 4.77, "with_it": 5.05}, "wavenumbers_cm-1": "10i 0 53 169 188 240 468 471 1042", "structure_Å": "Si1 0.00 0.00 3.81; I2 -3.50 2.11 6.33; H3 -3.70 2.15 4.57; Si(l) -1.91 -1.09 2.53; Si(l) -0.02 0.01 1.35; Si(l) -0.01 2.20 2.53; Si(l) 1.89 -1.09 2.56"}}, "notes": ["The equation's Si* is a further atom on the whole layer, which is often bound more weakly than the layer's own, and its coverage isn't the layer's."], "doubts": ["Some of these results are doubtful; see the notes after them."], "notes_on_the_results": {"doubts": ["SiI* moves distant atoms of the slab or the layer by up to 0.74 Å, so its energy may include a change of the face itself.", "In rev-vdW-DF2 3 of 4 starts of HI* didn't stay as they were. The lowest of those became H* + I*, 1.23 eV below the given state, which may be short-lived.", "In rev-vdW-DF2 3 of 5 starts of HI* on the clean face didn't stay as they were. The lowest of those became H* + I*, 1.34 eV below the given state, which may be short-lived.", "Si* moves distant atoms of the slab or the layer by up to 0.75 Å, so its energy may include a change of the face itself."]}, "run_times": ["a search for a fragment's layers with the learned potential PET-MAD (129 atoms): 3,088 s on 16 vCPUs (AMD EPYC).", "anneals by molecular dynamics, and relaxations with a learned potential, and not DFT (126 atoms): 99 s on one shared H100.", "relaxations with a learned potential, and not DFT (126 atoms): 1 s on one shared H100.", "rev-vdW-DF2 relaxation of a slab in our DFT code, 2 runs (126 atoms): 60 to 89 s each on 16 vCPUs (AMD EPYC).", "rev-vdW-DF2 single point on a slab in our DFT code, with a search for lower electronic states, 4 runs (126 to 129 atoms): 62 to 1,128 s each on 16 vCPUs (AMD EPYC, Intel Xeon).", "a search for a fragment's poses with the learned potential PET-MAD (128 atoms): 249 s on 16 vCPUs (AMD EPYC).", "a search for a step's saddles with the learned potential PET-MAD, 2 runs (129 atoms): 3,505 to 4,859 s each on 16 vCPUs (AMD EPYC, Intel Xeon).", "rev-vdW-DF2 search for a saddle and its ends in our DFT code, with the learned potential PET-MAD choosing the steps, 2 runs (129 atoms): 3,129 to 3,922 s each on 16 vCPUs (AMD EPYC, Intel Xeon).", "r²SCAN+rVV10 single point on a slab in our DFT code, with a search for lower electronic states, 2 runs (126 to 129 atoms): 443 to 630 s each on 16 vCPUs (Intel Xeon).", "optB88-vdW single point on a slab in our DFT code, with a search for lower electronic states, 2 runs (126 to 129 atoms): 82 to 143 s each on 16 vCPUs (AMD EPYC, Intel Xeon).", "RPBE single point on a slab in our DFT code, with a search for lower electronic states, 2 runs (126 to 129 atoms): 53 to 63 s each on 16 vCPUs (AMD EPYC).", "rev-vdW-DF2 relaxation of a held top in our DFT code, with the learned potential PET-MAD choosing the steps (129 atoms): 322 s on 16 vCPUs (AMD EPYC).", "rev-vdW-DF2 force constants of an adsorbate by finite differences in our DFT code (129 atoms): 242 s on 16 vCPUs (AMD EPYC)."]}